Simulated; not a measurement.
{"subject": "A step of wet etching: the Ge–N bond of Ge(OH)₃–NHGe(OH)₃, attacked in water by H₂O₂, keeping its O–O bond, with 3 further water molecules", "context": "The cluster is a free molecule that stands for one site of the oxidised surface of a nitride of Ge, with no lattice to hold it. The etchant is met in peroxide baths. Clusters and etchants are crossed systematically, so this needn't be a workable etch, and one step's rate isn't a film's etch rate.", "cluster_smiles": "[OH][Ge]([OH])([OH])[NH:2][Ge:1]([OH])([OH])[OH]", "etchant_smiles": "[OH:3]O", "numbered_atoms": "1 is the centre, 2 leaves it, and 3 or an atom like it attacks. Protons on N, O, S and halogens are free to move, so the names are of the starting forms.", "total_charge": 0, "method": {"search": "A learned potential (OrbMol-v2), with a correction for the solvent that we fitted to DFT, searched at random for the complexes, intermediates and saddles, with protons passing directly or by way of the other molecules. It kept only paths on which the named etchant breaks the named bond, though a water may bind the centre too, and which leave the cluster's other bonds whole. So an attack by another of the molecules, on another bond or on a capping group may be faster. Most of that search ran on a quicker network that we taught to copy the potential, which then refined the lowest. All structures are closed shells, so no path by way of radicals, or of the solid's own electrons and holes, was searched.", "structures_and_vibrations": "B3LYP-D4 in PySCF, in a C-PCM continuum of water with SMD's radii (but at least 2 Å for metals), then converged the lowest candidates, followed each saddle downhill to both its ends by relaxations in short steps, and gave the vibrations, by differences of its forces. Its basis is def2-SVP on H to F, and def2-TZVP on heavier atoms without the main groups' f functions, with diffuse functions on N, chalcogens and halogens. Every structure, vibration and energy here is from DFT or beyond. ", "energies": "Final energies are single points by PySCF, in the def2-TZVPD basis with density fitting, in SMD's continuum of water at 25 °C, with SMD18's radii for Br and I and at least 2 Å for each metal. Elements past Kr have def2's scalar-relativistic core potentials, and there is no other relativity, no spin–orbit coupling and no counterpoise correction. The second continuum is C-PCM, with 1.2 times the van der Waals radii (1.32 Å for H, and at least 2.4 Å for metals) and no surface tensions. The values in a vacuum are on the same structures. There most ions with two or more negative charges don't bind their last electrons, which only the basis holds in. CCSD(T) is a composite estimate of its basis limit in a vacuum, with ωB97M-V's solvation energy added: Hartree–Fock in quadruple zeta, MP2's correlation extrapolated from triple and quadruple zeta (both by PySCF), and Psi4's DLPNO-CCSD(T) less its local MP2 in triple zeta, with its normal cut-offs, but for a tight one on pairs and looser ones on triples. The bases are jun-cc-pV(n+d)Z for H, B to F and Al to Cl, cc-pwCVnZ for the d block, and aug-cc-pwCVnZ less its highest diffuse shell for the heavier p block, with core potentials from Cu on. The d block's outer cores and the heavier p block's d shells are correlated, and other cores are frozen. On 14 small reactions of ours, the local approximation was 0.014 eV (0.6% of their mean size) from canonical CCSD(T) on average, and at most 0.04 eV (3%), and bound every complex a little too weakly.", "charges_and_bond_orders": "Charges, Wiberg's bond orders (both in intrinsic atomic orbitals) and frontier levels are ωB97M-V's in SMD. Atoms are numbered by their lines in that point's own structure, and angles are in degrees.", "free_energies": "A free energy adds to each method's energy the zero-point and thermal terms of a rigid rotor and harmonic oscillator, with Grimme's free-rotor entropy for soft modes, at 1 mol/L. Each state is the lowest arrangement that was found for it, with no symmetry number or entropy of conformers, so values are for one bond. Changes of conformer and of hydrogen bonds, the moves of protons away from an intermediate's centre or within the reactants' and products' complexes, and a metal's uptake of water are all taken to be fast.", "barriers_and_rates": "The barrier is the largest rise in free energy along the path, from the separate reactants, their complex, or any intermediate that is reached before that rise's top. B3LYP-D4, with estimated thermal terms, judges which minima off the path are so reached. But where such a minimum seemed deep enough to raise the barrier, and its way in lay within about 30 kJ/mol of that top, ωB97M-V at 25 °C settles it for all methods. Every method's barrier is along the path that is lowest by ωB97M-V, which needn't be its own lowest. Rates are Eyring's, with no tunnelling or recrossing. The continuum is that of pure water at 25 °C at every temperature, which is a rough stand-in for a hot or concentrated bath, and its own entropy is counted in the energy. Bringing molecules together costs a gas's entropy here, so a barrier from the separate reactants probably grows too fast with temperature, by roughly 15 kJ/mol in 100 K, and these rates give no reliable activation energy."}, "known_errors": "These calculations missed their check against measurements, in every method. On 31 measured rates of molecules in water, ωB97M-V's barriers are 13 kJ/mol (17%) off on average, which is over a hundredfold in rate. It orders 49 of 53 clearly different pairs of molecules' rates rightly, but its differences are about as far off as the measured ones are large. Against 19 etch rates of Si, Ge and their compounds, each taken as one site's barrier, it's 27 kJ/mol (30%) off, and orders only 16 of 21 clear pairs rightly, so it doesn't predict selectivities. Its 22 activation energies are 30 kJ/mol (51%) too low on average. No molecule tested an oxidation, fluoride's attack on Si, or any bond of Si or Ge but Si–O, and nothing tested HfO₂, ZrO₂, a low-k film or any III–V compound but AlN. In our own tests, three new searches in place of the one, with an earlier and less thorough way of following them up, moved 102 barriers by 4 kJ/mol (6%) on average, 13 of them by over 10, and by at most 26. Converging and vibrating the structures again in a triple-zeta basis on every atom moved 21 smaller cases' barriers by 1.2 kJ/mol (1.4%) on average, and by at most 4. The forces leave out the grid's response. Adding it, on a finer grid, moved 34 structures' free energies by 0.3 kJ/mol on average (0.4% of a typical barrier), and by at most 3.", "separate_reactants": {"about": "The zero of every level is the cluster alone at 1 mol/L, and the etchant together with its waters at 1 mol/L, each in the continuum.", "cluster": {"centre": "Ge6", "centre's_charge": 1.75, "centre's_neighbours": [{"atoms": "Ge6–N5", "group": "NH(Ge), which leaves", "length_ang": 1.818, "bond_order": 0.82, "charge": -1.1, "hydrogen_bonds_accepted": 0}, {"atoms": "Ge6–O7", "group": "OH", "length_ang": 1.779, "bond_order": 0.77, "charge": -0.89, "hydrogen_bonds_accepted": 0, "angle_from_the_leaving_atom": 110}, {"atoms": "Ge6–O8", "group": "OH", "length_ang": 1.785, "bond_order": 0.76, "charge": -0.88, "hydrogen_bonds_accepted": 0, "angle_from_the_leaving_atom": 115}, {"atoms": "Ge6–O9", "group": "OH", "length_ang": 1.782, "bond_order": 0.76, "charge": -0.88, "hydrogen_bonds_accepted": 0, "angle_from_the_leaving_atom": 108}], "highest_filled_eV": -10.398, "lowest_empty_eV": 0.372}, "etchant_with_its_waters": {"molecules": "H₂O₂ + 3 H₂O", "highest_filled_eV": -10.452}}, "mechanism": "associative: the centre takes a new group, and the bond breaks afterwards", "lowest_path_found": [{"point": "the reactants' complex", "molecules": "Ge₂H₇NO₆ + H₂O₂ + 3 H₂O", "free_energy_at_25_C_kJ_per_mol": {"ωB97M-V": 11.6, "PBE0-D3(BJ)": 5.6, "r²SCAN-D4": 1.9, "LC-ωPBE-D3(BJ)": 14.9, "ωB97M-V in C-PCM": 15.2}, "energy_without_thermal_terms_by_ωB97M-V_kJ_per_mol": -63.6, "centre": "Ge6", "centre's_charge": 1.74, "centre's_neighbours": [{"atoms": "Ge6–N5", "group": "NH(Ge), which leaves", "length_ang": 1.819, "bond_order": 0.82, "charge": -1.1, "hydrogen_bonds_accepted": 0}, {"atoms": "Ge6–O7", "group": "OH", "length_ang": 1.795, "bond_order": 0.74, "charge": -0.84, "hydrogen_bonds_accepted": 1, "angle_from_the_leaving_atom": 108}, {"atoms": "Ge6–O8", "group": "OH", "length_ang": 1.769, "bond_order": 0.81, "charge": -0.89, "hydrogen_bonds_accepted": 0, "angle_from_the_leaving_atom": 112}, {"atoms": "Ge6–O9", "group": "OH", "length_ang": 1.784, "bond_order": 0.75, "charge": -0.86, "hydrogen_bonds_accepted": 1, "angle_from_the_leaving_atom": 111}]}, {"point": "saddle 1", "what": "Between the two ends of its descents, Ge6–O10 forms and H24 moves from O10 to O12.", "unstable_mode_per_cm": "506i", "that_mode_mostly_changes": ["O10–H24", "O12–H24"], "free_energy_at_25_C_kJ_per_mol": {"ωB97M-V": 46.2, "PBE0-D3(BJ)": 42.3, "r²SCAN-D4": 25.4, "LC-ωPBE-D3(BJ)": 50.3, "ωB97M-V in C-PCM": 46.0}, "energy_without_thermal_terms_by_ωB97M-V_kJ_per_mol": -22.2, "note": "By ωB97M-V, with the thermal terms, it lies under a neighbouring minimum, and so is no barrier from that side.", "centre": "Ge6", "centre's_charge": 1.67, "centre's_neighbours": [{"atoms": "Ge6–N5", "group": "NH(Ge), which leaves", "length_ang": 1.84, "bond_order": 0.78, "charge": -1.08, "hydrogen_bonds_accepted": 0}, {"atoms": "Ge6–O7", "group": "OH", "length_ang": 1.816, "bond_order": 0.69, "charge": -0.85, "hydrogen_bonds_accepted": 1, "angle_from_the_leaving_atom": 123}, {"atoms": "Ge6–O8", "group": "OH", "length_ang": 1.808, "bond_order": 0.72, "charge": -0.87, "hydrogen_bonds_accepted": 0, "angle_from_the_leaving_atom": 117}, {"atoms": "Ge6–O9", "group": "OH", "length_ang": 1.855, "bond_order": 0.63, "charge": -0.87, "hydrogen_bonds_accepted": 1, "angle_from_the_leaving_atom": 94}, {"atoms": "Ge6–O10", "group": "O(O)", "length_ang": 2.097, "bond_order": 0.35, "charge": -0.45, "hydrogen_bonds_accepted": 1, "angle_from_the_leaving_atom": 89}], "other_changing_bonds": [{"atoms": "O10–H24", "length_ang": 1.24, "bond_order": 0.39}, {"atoms": "O12–H24", "length_ang": 1.184, "bond_order": 0.45}]}, {"point": "intermediate 1", "what": "an adduct", "molecules": "Ge₂H₈NO₈⁻ + H₃O⁺ + 2 H₂O", "free_energy_at_25_C_kJ_per_mol": {"ωB97M-V": 54.6, "PBE0-D3(BJ)": 50.6, "r²SCAN-D4": 33.3, "LC-ωPBE-D3(BJ)": 59.4, "ωB97M-V in C-PCM": 56.9}, "energy_without_thermal_terms_by_ωB97M-V_kJ_per_mol": -21.9, "centre": "Ge6", "centre's_charge": 1.67, "centre's_neighbours": [{"atoms": "Ge6–N5", "group": "NH(Ge), which leaves", "length_ang": 1.849, "bond_order": 0.77, "charge": -1.08, "hydrogen_bonds_accepted": 0}, {"atoms": "Ge6–O7", "group": "OH", "length_ang": 1.827, "bond_order": 0.67, "charge": -0.86, "hydrogen_bonds_accepted": 1, "angle_from_the_leaving_atom": 123}, {"atoms": "Ge6–O8", "group": "OH", "length_ang": 1.814, "bond_order": 0.71, "charge": -0.88, "hydrogen_bonds_accepted": 0, "angle_from_the_leaving_atom": 118}, {"atoms": "Ge6–O9", "group": "OH", "length_ang": 1.873, "bond_order": 0.6, "charge": -0.88, "hydrogen_bonds_accepted": 1, "angle_from_the_leaving_atom": 93}, {"atoms": "Ge6–O10", "group": "O(O)", "length_ang": 2.015, "bond_order": 0.42, "charge": -0.5, "hydrogen_bonds_accepted": 1, "angle_from_the_leaving_atom": 91}]}, {"point": "saddle 2", "what": "Between the two ends of its descents, H29 moves from O14 to N5.", "unstable_mode_per_cm": "804i", "that_mode_mostly_changes": ["N5–H29", "O14–H29"], "free_energy_at_25_C_kJ_per_mol": {"ωB97M-V": 57.7, "PBE0-D3(BJ)": 49.1, "r²SCAN-D4": 31.6, "LC-ωPBE-D3(BJ)": 59.7, "ωB97M-V in C-PCM": 62.9}, "energy_without_thermal_terms_by_ωB97M-V_kJ_per_mol": -6.0, "centre": "Ge6", "centre's_charge": 1.67, "centre's_neighbours": [{"atoms": "Ge6–N5", "group": "NH(Ge), which leaves", "length_ang": 1.928, "bond_order": 0.63, "charge": -1.0, "hydrogen_bonds_accepted": 1}, {"atoms": "Ge6–O7", "group": "OH", "length_ang": 1.809, "bond_order": 0.73, "charge": -0.88, "hydrogen_bonds_accepted": 0, "angle_from_the_leaving_atom": 117}, {"atoms": "Ge6–O8", "group": "OH", "length_ang": 1.81, "bond_order": 0.73, "charge": -0.88, "hydrogen_bonds_accepted": 0, "angle_from_the_leaving_atom": 124}, {"atoms": "Ge6–O9", "group": "OH", "length_ang": 1.908, "bond_order": 0.55, "charge": -0.83, "hydrogen_bonds_accepted": 2, "angle_from_the_leaving_atom": 89}, {"atoms": "Ge6–O10", "group": "O(O)", "length_ang": 1.926, "bond_order": 0.53, "charge": -0.56, "hydrogen_bonds_accepted": 0, "angle_from_the_leaving_atom": 84}], "other_changing_bonds": [{"atoms": "N5–H29", "length_ang": 1.356, "bond_order": 0.37}, {"atoms": "O14–H29", "length_ang": 1.172, "bond_order": 0.47}]}, {"point": "intermediate 2", "what": "an adduct", "molecules": "Ge₂H₉NO₈ + 3 H₂O", "free_energy_at_25_C_kJ_per_mol": {"ωB97M-V": 8.9, "PBE0-D3(BJ)": 7.6, "r²SCAN-D4": -8.3, "LC-ωPBE-D3(BJ)": 15.5, "ωB97M-V in C-PCM": 0.0}, "energy_without_thermal_terms_by_ωB97M-V_kJ_per_mol": -67.3, "centre": "Ge6", "centre's_charge": 1.7, "centre's_neighbours": [{"atoms": "Ge6–N5", "group": "NH₂(Ge), which leaves", "length_ang": 2.085, "bond_order": 0.44, "charge": -0.89, "hydrogen_bonds_accepted": 0}, {"atoms": "Ge6–O7", "group": "OH", "length_ang": 1.813, "bond_order": 0.7, "charge": -0.85, "hydrogen_bonds_accepted": 1, "angle_from_the_leaving_atom": 86}, {"atoms": "Ge6–O8", "group": "OH", "length_ang": 1.799, "bond_order": 0.74, "charge": -0.88, "hydrogen_bonds_accepted": 0, "angle_from_the_leaving_atom": 86}, {"atoms": "Ge6–O9", "group": "OH", "length_ang": 1.802, "bond_order": 0.72, "charge": -0.86, "hydrogen_bonds_accepted": 1, "angle_from_the_leaving_atom": 87}, {"atoms": "Ge6–O11", "group": "O(O)", "length_ang": 1.91, "bond_order": 0.55, "charge": -0.51, "hydrogen_bonds_accepted": 1, "angle_from_the_leaving_atom": 175}]}, {"point": "saddle 3", "what": "Between the two ends of its descents, Ge6–N5 breaks.", "unstable_mode_per_cm": "56i", "that_mode_mostly_changes": ["N5–Ge6"], "free_energy_at_25_C_kJ_per_mol": {"ωB97M-V": 30.4, "PBE0-D3(BJ)": 31.8, "r²SCAN-D4": 17.5, "LC-ωPBE-D3(BJ)": 40.0, "ωB97M-V in C-PCM": 22.8}, "energy_without_thermal_terms_by_ωB97M-V_kJ_per_mol": -40.7, "centre": "Ge6", "centre's_charge": 1.75, "centre's_neighbours": [{"atoms": "Ge6–N5", "group": "NH₂(Ge), which leaves", "length_ang": 2.844, "bond_order": 0.1, "charge": -0.95, "hydrogen_bonds_accepted": 0}, {"atoms": "Ge6–O7", "group": "OH", "length_ang": 1.771, "bond_order": 0.8, "charge": -0.85, "hydrogen_bonds_accepted": 0, "angle_from_the_leaving_atom": 78}, {"atoms": "Ge6–O8", "group": "OH", "length_ang": 1.765, "bond_order": 0.79, "charge": -0.88, "hydrogen_bonds_accepted": 0, "angle_from_the_leaving_atom": 80}, {"atoms": "Ge6–O9", "group": "OH", "length_ang": 1.784, "bond_order": 0.75, "charge": -0.85, "hydrogen_bonds_accepted": 1, "angle_from_the_leaving_atom": 76}, {"atoms": "Ge6–O11", "group": "O(O)", "length_ang": 1.836, "bond_order": 0.65, "charge": -0.54, "hydrogen_bonds_accepted": 0, "angle_from_the_leaving_atom": 179}]}, {"point": "the products' complex", "molecules": "GeH₄O₅ + GeH₅NO₃ + 3 H₂O", "free_energy_at_25_C_kJ_per_mol": {"ωB97M-V": 10.5, "PBE0-D3(BJ)": 1.7, "r²SCAN-D4": -8.6, "LC-ωPBE-D3(BJ)": 14.6, "ωB97M-V in C-PCM": 8.1}, "energy_without_thermal_terms_by_ωB97M-V_kJ_per_mol": -59.5, "centre": "Ge6", "centre's_charge": 1.78, "centre's_neighbours": [{"atoms": "Ge6–N5", "group": "NH₂(Ge), which leaves", "length_ang": 3.858, "bond_order": 0, "charge": -0.94, "hydrogen_bonds_accepted": 1}, {"atoms": "Ge6–O7", "group": "OH", "length_ang": 1.76, "bond_order": 0.81, "charge": -0.89, "hydrogen_bonds_accepted": 0}, {"atoms": "Ge6–O8", "group": "OH", "length_ang": 1.772, "bond_order": 0.79, "charge": -0.87, "hydrogen_bonds_accepted": 0}, {"atoms": "Ge6–O9", "group": "OH", "length_ang": 1.751, "bond_order": 0.84, "charge": -0.89, "hydrogen_bonds_accepted": 0}, {"atoms": "Ge6–O10", "group": "O(O)", "length_ang": 1.83, "bond_order": 0.64, "charge": -0.51, "hydrogen_bonds_accepted": 1}]}], "barrier": {"at_25_C_kJ_per_mol": {"ωB97M-V": 57.7, "PBE0-D3(BJ)": 50.6, "r²SCAN-D4": 33.3, "LC-ωPBE-D3(BJ)": 59.7, "ωB97M-V in C-PCM": 62.9}, "range_over_the_methods_kJ_per_mol": 29.6, "that_range_as_percent_of_ωB97M-V's_barrier": 51, "by_ωB97M-V_it_runs": "from the separate reactants to saddle 2", "its_parts_by_ωB97M-V_kJ_per_mol": {"energy_in_a_vacuum": -50.3, "the_continuum": 44.3, "zero_point_energy": 2.7, "thermal_enthalpy": -5.3, "minus_T_times_entropy": 66.4}, "the_same_rise_by_the_structures'_B3LYP-D4_kJ_per_mol": 46.0}, "rates": [{"celsius": 25, "barrier_by_ωB97M-V_kJ_per_mol": 57.7, "log10_of_the_rate_per_second_with_1_mol_per_L_of_etchant": {"ωB97M-V": 2.7, "PBE0-D3(BJ)": 3.9, "r²SCAN-D4": 7.0, "LC-ωPBE-D3(BJ)": 2.3, "ωB97M-V in C-PCM": 1.8}, "log10_of_the_dilute_rate_constant_from_the_separate_reactants_by_ωB97M-V_L_per_mol_s": 2.7}, {"celsius": 80, "barrier_by_ωB97M-V_kJ_per_mol": 70.5, "log10_of_the_rate_per_second_with_1_mol_per_L_of_etchant": {"ωB97M-V": 2.4, "PBE0-D3(BJ)": 3.5, "r²SCAN-D4": 6.0, "LC-ωPBE-D3(BJ)": 2.2, "ωB97M-V in C-PCM": 1.7}}], "another_path": {"mechanism": "associative: the centre takes a new group, and the bond breaks afterwards", "points": ["the reactants' complex", {"point": "saddle 4", "what": "Between the two ends of its descents, Ge6–O11 forms and H16 moves from O11 to O3.", "unstable_mode_per_cm": "163i", "that_mode_mostly_changes": ["O3–H16", "O11–H16"], "free_energy_at_25_C_kJ_per_mol": {"ωB97M-V": 59.5, "PBE0-D3(BJ)": 50.3, "r²SCAN-D4": 33.2, "LC-ωPBE-D3(BJ)": 64.0, "ωB97M-V in C-PCM": 61.3}, "energy_without_thermal_terms_by_ωB97M-V_kJ_per_mol": -15.4, "centre": "Ge6", "centre's_charge": 1.72, "centre's_neighbours": [{"atoms": "Ge6–N5", "group": "NH₂(Ge), which leaves", "length_ang": 1.947, "bond_order": 0.59, "charge": -0.9, "hydrogen_bonds_accepted": 0}, {"atoms": "Ge6–O7", "group": "OH", "length_ang": 1.774, "bond_order": 0.81, "charge": -0.85, "hydrogen_bonds_accepted": 0, "angle_from_the_leaving_atom": 116}, {"atoms": "Ge6–O8", "group": "OH", "length_ang": 1.8, "bond_order": 0.73, "charge": -0.89, "hydrogen_bonds_accepted": 0, "angle_from_the_leaving_atom": 100}, {"atoms": "Ge6–O9", "group": "OH", "length_ang": 1.783, "bond_order": 0.76, "charge": -0.84, "hydrogen_bonds_accepted": 1, "angle_from_the_leaving_atom": 110}, {"atoms": "Ge6–O11", "group": "OH(O)", "length_ang": 2.297, "bond_order": 0.24, "charge": -0.43, "hydrogen_bonds_accepted": 0, "angle_from_the_leaving_atom": 82}], "other_changing_bonds": [{"atoms": "O3–H16", "length_ang": 1.356, "bond_order": 0.3}, {"atoms": "O11–H16", "length_ang": 1.108, "bond_order": 0.54}]}, "intermediate 2", "saddle 3", "the products' complex"], "barrier_at_25_C_kJ_per_mol": {"ωB97M-V": 59.5, "PBE0-D3(BJ)": 50.3, "r²SCAN-D4": 33.2, "LC-ωPBE-D3(BJ)": 64.0, "ωB97M-V in C-PCM": 61.3}}, "net_reaction": {"about": "That bond's reaction with the neutral reagent, between separate molecules in the continuum with no explicit water, each at 1 mol/L but for water, which is pure. Against eight measured equilibria, ωB97M-V's net reactions are 28 kJ/mol (109%) too favourable for the four in which HF replaces a borate's OH, and 6 (47%) off on average for the rest.", "smiles": "OO + [OH][Ge]([OH])([OH])[NH][Ge]([OH])([OH])[OH] >> O[O][Ge]([OH])([OH])[OH] + [NH2][Ge]([OH])([OH])[OH]", "free_energy_at_25_C_kJ_per_mol": {"ωB97M-V": -1.3, "PBE0-D3(BJ)": 1.8, "r²SCAN-D4": -6.9, "LC-ωPBE-D3(BJ)": 4.2, "CCSD(T)": -1.1, "ωB97M-V in C-PCM": -2.6}, "energy_without_thermal_terms_by_ωB97M-V_kJ_per_mol": 10.8}, "other_saddles_or_held_points": {"about": "These are the structures' own B3LYP-D4 energies, with no thermal terms, above the reactants' complex. None is on the paths above.", "list": [{"between": ["intermediate 2", "an adduct"], "is_a_saddle": true, "energy_kJ_per_mol": 37.4, "changing_bonds_ang": ["Ge–O 2.74"]}, {"between": ["an adduct", "an adduct"], "is_a_saddle": true, "energy_kJ_per_mol": 42.3, "changing_bonds_ang": ["Ge–O 2.94"]}, {"between": ["an adduct", "an adduct"], "is_a_saddle": true, "energy_kJ_per_mol": 48.6, "changing_bonds_ang": ["O–H 1.28", "O–H 1.16"]}, {"between": ["an adduct", "an adduct"], "is_a_saddle": true, "energy_kJ_per_mol": 49.5, "changing_bonds_ang": ["O–H 1.38", "O–H 1.10"]}, {"between": ["an adduct", "an adduct"], "is_a_saddle": true, "energy_kJ_per_mol": 51.7, "changing_bonds_ang": ["O–H 1.28", "O–H 1.15"]}, {"between": ["the reactants' complex", "an adduct"], "is_a_saddle": true, "energy_kJ_per_mol": 59.7, "changing_bonds_ang": ["Ge–O 2.64"]}, {"between": ["the reactants' complex", "an adduct"], "is_a_saddle": true, "energy_kJ_per_mol": 67.0, "changing_bonds_ang": ["Ge–O 2.45", "O–H 1.13", "O–H 1.30"]}]}, "starts_in_the_search": 10333, "series": ["M(OH)₃–NHM(OH)₃, in which what changes is the element M", "Ge(OH)₃–NHGe(OH)₃ with each etchant"], "structures_ang": {"the separate cluster": ["O 1.859 0.917 -0.217", "Ge 1.370 -0.513 0.744", "O 1.981 -0.471 2.413", "O 2.193 -1.984 0.176", "N -0.439 -0.484 0.628", "Ge -1.509 0.432 -0.521", "O -0.510 1.445 -1.589", "O -2.588 -0.574 -1.525", "O -2.645 1.405 0.446", "H 2.781 0.889 -0.519", "H 1.577 0.241 2.935", "H 1.927 -2.224 -0.727", "H -0.925 -1.120 1.261", "H 0.423 1.443 -1.276", "H -2.097 -1.132 -2.151", "H -3.398 1.728 -0.077"], "the reactants' complex": ["O 1.912 1.711 1.673", "Ge 1.711 0.069 1.039", "O 0.424 -0.695 2.019", "O 3.308 -0.641 1.384", "N 1.305 -0.081 -0.729", "Ge -0.262 0.230 -1.598", "O -0.326 1.974 -2.017", "O -0.377 -0.715 -3.089", "O -1.667 -0.203 -0.587", "O -1.966 1.558 1.469", "O -1.476 1.081 2.736", "O -0.091 3.204 0.479", "O -0.900 -2.578 0.493", "O -0.156 -3.285 -2.137", "H 1.238 2.320 1.287", "H 0.001 -1.462 1.557", "H 3.368 -1.570 1.107", "H 2.124 0.001 -1.335", "H -1.128 2.226 -2.503", "H -0.289 -1.678 -2.860", "H -1.789 0.410 0.184", "H -1.304 2.255 1.199", "H -0.799 0.396 2.473", "H -0.153 2.942 -0.470", "H -0.152 4.171 0.505", "H -1.579 -3.122 0.921", "H -1.372 -1.789 0.127", "H -0.373 -3.144 -1.186", "H 0.767 -3.583 -2.141"], "saddle 1": ["O -3.584 0.395 0.164", "Ge -2.030 -0.049 -0.591", "O -1.532 1.508 -1.355", "O -2.278 -1.313 -1.810", "N -0.730 -0.525 0.573", "Ge 0.706 -1.627 0.238", "O 1.924 -1.275 -1.062", "O 1.187 -2.778 1.546", "O -0.261 -2.794 -0.831", "O 1.914 -0.329 1.360", "O 1.541 -0.319 2.758", "O 1.770 1.937 0.522", "O -0.614 3.075 0.807", "O 1.237 1.317 -2.002", "H -4.016 -0.364 0.589", "H -2.199 1.887 -1.951", "H -1.582 -2.004 -1.642", "H -0.533 0.205 1.257", "H 2.761 -0.949 -0.694", "H 0.646 -3.582 1.505", "H 0.317 -3.319 -1.405", "H 1.665 1.776 -0.467", "H 1.467 -1.280 2.930", "H 1.825 0.850 0.986", "H 0.897 2.363 0.775", "H -1.025 2.633 0.030", "H -1.156 2.802 1.563", "H 1.420 0.362 -1.868", "H 0.262 1.398 -1.924"], "intermediate 1": ["O -3.595 0.392 0.166", "Ge -2.030 -0.058 -0.565", "O -1.525 1.501 -1.328", "O -2.266 -1.317 -1.792", "N -0.745 -0.537 0.611", "Ge 0.727 -1.607 0.287", "O 1.939 -1.251 -1.034", "O 1.153 -2.849 1.538", "O -0.231 -2.755 -0.840", "O 1.885 -0.382 1.390", "O 1.459 -0.355 2.775", "O 1.756 1.956 0.451", "O -0.555 3.076 0.778", "O 1.227 1.291 -1.977", "H -4.033 -0.364 0.589", "H -2.189 1.878 -1.929", "H -1.550 -1.992 -1.626", "H -0.562 0.189 1.304", "H 2.768 -0.905 -0.666", "H 0.634 -3.656 1.399", "H 0.359 -3.249 -1.428", "H 1.628 1.748 -0.549", "H 1.468 -1.307 3.000", "H 1.805 1.013 0.910", "H 0.874 2.395 0.712", "H -1.004 2.626 0.025", "H -1.062 2.820 1.564", "H 1.415 0.333 -1.848", "H 0.249 1.368 -1.915"], "saddle 2": ["O 2.913 1.296 -0.174", "Ge 1.394 0.920 -1.036", "O 1.654 -0.701 -1.684", "O 1.059 2.170 -2.256", "N -0.080 0.876 0.099", "Ge -1.762 0.180 -0.537", "O -2.809 -0.657 0.678", "O -2.360 0.369 -2.235", "O -0.853 -1.417 -1.051", "O -2.461 1.884 0.027", "O -3.882 1.982 -0.242", "O 3.142 -0.036 2.234", "O -0.067 -2.843 1.090", "O 0.548 -0.507 2.120", "H 3.057 2.250 -0.055", "H 0.785 -1.175 -1.586", "H 1.800 2.314 -2.869", "H -0.242 1.824 0.457", "H -2.645 -1.612 0.655", "H -2.948 1.138 -2.299", "H -1.367 -1.913 -1.707", "H -0.363 -2.415 0.240", "H -4.283 1.560 0.539", "H 3.708 -0.816 2.131", "H 3.187 0.435 1.368", "H 0.377 -1.456 1.821", "H 0.698 -3.389 0.852", "H 1.544 -0.404 2.227", "H 0.258 0.144 1.190"], "intermediate 2": ["O -4.820 -1.723 -0.953", "Ge -3.072 -1.520 -0.809", "O -2.408 -2.377 -2.204", "O -2.513 -2.082 0.773", "N -2.452 0.271 -0.955", "Ge -0.382 0.515 -0.869", "O -0.314 -0.574 -2.317", "O -0.724 2.278 -0.969", "O -0.440 -0.303 0.735", "O 2.282 -0.306 -1.115", "O 1.491 0.886 -0.895", "O 2.089 -1.072 1.469", "O 2.580 2.588 0.912", "O 3.245 0.879 2.918", "H -5.297 -1.482 -0.141", "H -1.559 -1.931 -2.441", "H -1.690 -1.569 0.980", "H -2.786 0.679 -1.836", "H 0.612 -0.829 -2.478", "H 0.096 2.796 -1.015", "H -2.865 0.840 -0.206", "H 2.347 -0.684 -0.198", "H 3.332 3.021 0.480", "H 2.269 -1.963 1.803", "H 0.454 -0.573 1.060", "H 2.214 1.964 0.234", "H 3.035 1.577 2.244", "H 2.537 -0.434 2.087", "H 2.738 1.126 3.707"], "saddle 3": ["O -4.138 0.818 0.937", "Ge -2.571 0.974 0.094", "O -1.405 0.528 1.368", "O -2.310 2.649 -0.452", "N -2.285 -0.080 -1.380", "Ge 0.482 -0.718 -1.525", "O -0.154 -1.521 -2.970", "O 0.571 1.040 -1.655", "O -0.041 -1.400 0.039", "O 2.504 -2.537 -1.438", "O 2.270 -1.118 -1.642", "O 2.274 -2.151 1.242", "O 0.952 1.920 0.920", "O 3.045 0.362 1.823", "H -4.884 1.103 0.383", "H -0.884 -0.251 1.041", "H -2.476 3.300 0.249", "H -2.819 -0.952 -1.323", "H -1.121 -1.451 -3.026", "H 0.748 1.451 -0.770", "H -2.568 0.404 -2.237", "H 2.591 -2.577 -0.452", "H 0.085 1.574 1.238", "H 2.609 -1.263 1.541", "H 0.743 -1.728 0.557", "H 0.955 2.867 1.126", "H 2.300 0.950 1.549", "H 2.338 -2.749 2.002", "H 3.189 0.557 2.761"], "the products' complex": ["O -1.249 0.396 1.314", "Ge 0.309 1.234 1.474", "O 0.841 1.988 -0.050", "O -0.045 2.486 2.701", "N 1.615 0.024 1.921", "Ge 1.089 -2.079 -1.271", "O -0.288 -3.048 -0.759", "O 1.994 -2.931 -2.534", "O 2.314 -1.684 -0.083", "O 0.315 -0.576 -1.972", "O 1.313 0.447 -2.198", "O -1.157 -2.311 1.662", "O -2.042 0.587 -1.256", "O -1.232 3.224 -1.235", "H -1.625 0.461 0.396", "H 0.126 2.563 -0.442", "H 0.756 2.941 3.008", "H 1.331 -0.546 2.723", "H -0.635 -2.778 0.141", "H 1.422 -3.265 -3.245", "H 2.005 -1.052 0.642", "H -2.827 0.141 -1.610", "H 1.196 1.019 -1.386", "H -1.234 -1.327 1.596", "H 2.491 0.491 2.172", "H -2.053 -2.625 1.855", "H -1.693 2.357 -1.312", "H -1.779 3.751 -0.634", "H -1.259 0.109 -1.619"], "saddle 4": ["O -0.962 -3.024 0.430", "Ge 0.178 -1.659 0.345", "O 0.195 -0.559 1.682", "O 1.671 -2.418 -0.185", "N -0.513 -0.546 -1.122", "Ge -2.367 0.029 -0.973", "O -2.698 1.721 -1.391", "O -3.053 -0.800 -2.416", "O -3.237 -0.985 0.207", "O -1.120 2.321 0.823", "O -1.588 0.967 0.974", "O 2.384 0.936 1.521", "O 1.055 1.845 -0.655", "O 3.870 -0.918 0.218", "H -1.879 -2.701 0.515", "H -0.760 0.358 1.386", "H 2.489 -1.865 -0.031", "H -0.403 -1.040 -2.016", "H -2.298 2.322 -0.730", "H -2.807 -0.358 -3.243", "H -3.213 -0.609 1.102", "H -0.297 2.225 0.259", "H 4.503 -1.368 0.797", "H 2.562 1.466 2.312", "H 1.457 2.535 -1.204", "H 1.698 1.641 0.069", "H 0.096 0.299 -1.157", "H 1.567 0.387 1.711", "H 3.471 -0.202 0.773"]}, "run_times": ["search by a learned potential (OrbMol-v2) plus a model of solvation (29 atoms): 946 s on 32 vCPUs (AMD EPYC).", "convergence of saddles, with the descents to their ends, by B3LYP-D4 in C-PCM water, in PySCF, 12 runs (29 atoms): 270 to 889 s each on 16 vCPUs (AMD EPYC, Intel Xeon).", "relaxation of the lowest candidates by B3LYP-D4 in C-PCM water, in PySCF, 5 runs (29 atoms): 62 to 696 s each on 16 vCPUs (AMD EPYC, Intel Xeon).", "vibrations by B3LYP-D4 in C-PCM water, in PySCF, 8 runs (29 atoms): 794 to 1,201 s each on 32 vCPUs (AMD EPYC, Intel Xeon).", "search by a learned potential (OrbMol-v2) plus a model of solvation, 2 runs (13 to 16 atoms): 121 to 162 s each on 16 vCPUs (AMD EPYC).", "relaxation of the lowest candidates by B3LYP-D4 in C-PCM water, in PySCF (16 atoms): 223 s on 8 vCPUs (AMD EPYC).", "vibrations by B3LYP-D4 in C-PCM water, in PySCF (16 atoms): 286 s on 16 vCPUs (AMD EPYC).", "relaxation of the lowest candidates by B3LYP-D4 in C-PCM water, in PySCF, 4 runs (4 to 13 atoms): 19 to 130 s each on 4 vCPUs (AMD EPYC).", "vibrations by B3LYP-D4 in C-PCM water, in PySCF, 4 runs (4 to 13 atoms): 13 to 184 s each on 4 vCPUs (AMD EPYC, Intel Xeon).", "search by a learned potential (OrbMol-v2) plus a model of solvation, 3 runs (4 to 10 atoms): 60 to 231 s each on 4 vCPUs (AMD EPYC).", "def2-TZVPD single points in PySCF, in four functionals in SMD water, and in ωB97M-V also in C-PCM and a vacuum, 8 runs (29 atoms): 719 to 1,067 s each on 8 vCPUs (AMD EPYC).", "def2-TZVPD single points in PySCF, in four functionals in SMD water, and in ωB97M-V also in C-PCM and a vacuum, 5 runs (4 to 16 atoms): 22 to 407 s each on 4 vCPUs (AMD EPYC, Intel Xeon)."]}